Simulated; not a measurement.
{"about": "The threshold displacement energy is the least kinetic energy that one atom of a crystal has to be given for a defect to be left behind. It decides which ions and electrons damage the crystal in plasma etching, ion implantation and electron microscopy, and it depends strongly on the direction of the kick.", "case": "N, bonded to 4 B, in BN (zinc blende structure), kicked in one direction (random direction 4, along [1 0.08 0.09], 55° from pointing at a bonded neighbour)", "series": ["Displacing N, bonded to 4 B, in BN (zinc blende structure), as the kick's direction (indexed in cubic axes) changes", "Displacing an atom X, bonded to 4 A, in crystals AX of the zinc blende structure, with the kick's direction fixed (random direction 4, along [1 0.08 0.09], 55° from pointing at a bonded neighbour), as the crystal changes"], "method": "Born–Oppenheimer molecular dynamics in r²SCAN, in VASP (plane waves to 400 eV, the PAW files B_GW, N_GW_new, the Γ point alone, no spin, and Gaussian smearing of 0.1 eV), in a cell of 184 atoms at the lattice constants of r²SCAN. One atom of the relaxed crystal is given the kick, and our own velocity Verlet integrator moves the atoms on VASP's forces. Friction on the half of the atoms that lie farthest from the kick stands in for the rest of the crystal. A trajectory ends once every atom is back on a site of its own element, though not necessarily its first one, or once the damage has stopped changing. What is left is then relaxed, and counts as damage if an atom is still out of place and the cell lies over 0.5 eV above the perfect one. The kick is raised in strides of 20%, or more while no atom gets far, and the first stride that leaves damage is halved. Where an atom first went over 1.8 bonds and came back, at under two thirds of the threshold, the kicks 9.5% on either side are tried too.", "limits": "The nuclei are classical and start at rest, with no thermal or zero-point motion, which would blur the threshold. The electrons stay in their lowest state without spin, so excited states and doping play no part. The cell as a whole is neutral, though a vacancy and an interstitial in it can take opposite charges. Damage counts as lasting if it's still there at the end, however small the barrier to its healing, so much of it may not survive at room temperature. A stronger kick doesn't always leave more damage, and a narrow window of damage can be missed between the kicks that were tried, or below them.", "tests_of_the_method": "The cell's size, the friction and the rules for ending a trajectory were tested without DFT, on 180 thresholds in eight classical models of Si, diamond, SiC, GaN, CdTe, quartz and MgO, against longer runs in cells of about 4,000 atoms with no friction, and with the damage relaxed in both. Of the thresholds for any damage, 60% were the same and 86% within 20%, but 8% differed by over a factor of 1.5, and those for a vacancy and an interstitial did about as well. In the same models a search in steps of 9.5% found a lower window of damage in a tenth of the cases, a median 30% lower. The PAW files' errors at short range are from two free atoms' energy in r²SCAN, in VASP at 400 eV, less that with all electrons, in PySCF. Of 24 relaxed vacancy–interstitial pairs that were drawn at random (in Al2O3, AlN, GaAs, Ge, MgO, Si3N4, SiC, SiGe, SiO2), and run for 0.5 ps at about 250 K, 24 lasted. ", "lab_check": "In tetrahedral semiconductors this method passed its check against measurements. It sets r²SCAN's least threshold for a vacancy and an interstitial, over 10 to 16 directions, against one study's least threshold for each atom, as measured by irradiation with electrons: Si in Si, 10.4 against 12.9 eV (−19%, Loferski and Rappaport, Phys. Rev. 111, 432 (1958)); Ge in Ge, 9.52 against 14.5 eV (−34%, Loferski and Rappaport, Phys. Rev. 111, 432 (1958)); C in diamond, 31.1 against 35 eV (−11%, Phys. Rev. B 14, 3690 (1976)); C in SiC (3C), 18 against 21 eV (−14%, Limoge, C. R. Physique 9, 370 (2008)); As in GaAs, 10.4 against 10 eV (+4%, Barry et al., IEEE Trans. Nucl. Sci. 37, 1726 (1990)); P in InP, 10.4 against 8 eV (+30%, Massarani and Bourgoin, Phys. Rev. B 34, 2470 (1986)); Ga in GaN, 23.7 against 19 eV (+25%, IEEE Trans. Nucl. Sci. (2002)). The median error is 19%, against a pass mark of 25%. Of the 13 pairs whose measured values differ by a factor of 1.5 or more, 11 are in the right order, against a mark of 80%, and the error in their log ratios is 32% of those ratios' size, against a mark of 50%. Our rule for an empty site was changed after InP's first results had been seen. That is 7 of the 14 atoms that were planned, and the rest were left out for their cost and their little use in chips. Indium in InP wasn't among them, as its two measurements disagree (3 to 4 eV, and 6.7), but our 10.4 eV is at least 55% over both, and with 6.7 the pairs' order would just miss its mark. Our damage may be among any element and has to last only a picosecond or less, whereas a measurement is put down to one element, and sees only defects that last far longer.", "crystal_in_r²SCAN": {"name": "BN (zinc blende structure)", "axes_in_which_directions_are_indexed_Å": {"a": [3.609, 0.0, 0.0], "b": [0.0, 3.609, 0.0], "c": [0.0, 0.0, 3.609]}, "volume_per_atom_Å³": 5.88, "masses_Da": {"B": 10.81, "N": 14.01}, "shortest_distance_between_the_supercell's_images_Å": 11.1, "the_struck_atom's_bonds_Å": {"B": [1.56, 1.56, 1.56, 1.56]}, "the_struck_atom's_Bader_charge": -2.19, "mean_Bader_charges": {"B": 2.19, "N": -2.19}}, "direction": {"name": "random direction 4, along [1 0.08 0.09], 55° from pointing at a bonded neighbour", "unit_vector": [0.992, 0.084, 0.091], "atoms_near_its_line": [{"element": "B", "ahead_Å": 0.89, "aside_Å": 1.29}, {"element": "B", "ahead_Å": 0.9, "aside_Å": 1.28}, {"element": "B", "ahead_Å": 2.84, "aside_Å": 0.93}, {"element": "N", "ahead_Å": 3.58, "aside_Å": 0.45}, {"element": "B", "ahead_Å": 4.47, "aside_Å": 1.41}, {"element": "B", "ahead_Å": 4.48, "aside_Å": 1.37}]}, "threshold_displacement_energy_in_r²SCAN": {"for_any_lasting_damage": {"eV": 28.4, "between_eV": [27.1, 29.7]}, "for_a_vacancy_and_an_interstitial": {"eV": 28.4, "between_eV": [27.1, 29.7]}, "about": "Each is the middle of the two kicks that it lies between. The second needs an empty site: one that is left over when as many sites as possible are each given an atom of their own, within 0.8 of their shortest bond, or 0.65 for an atom of another element that has a nearer site. The second is usually sought up to three times the first, or 153 eV. The first also counts switched bonds and swapped atoms, if they cost over 0.5 eV. Either counts damage among any of the crystal's elements, and not only the struck one."}, "kicks_tried_in_r²SCAN": [{"kick_eV": 11.9, "outcome": "no damage: the crystal healed", "farthest_move_of_the_struck_atom_Å": 0.95, "most_kinetic_energy_of_another_atom_eV": 1.0, "fs": 42, "steps": 30, "drift_in_energy_as_percent_of_the_kick": 0.0}, {"kick_eV": 17.2, "outcome": "no damage: the crystal healed", "farthest_move_of_the_struck_atom_Å": 1.25, "most_kinetic_energy_of_another_atom_eV": 1.1, "fs": 50, "steps": 37, "drift_in_energy_as_percent_of_the_kick": -0.3}, {"kick_eV": 20.6, "outcome": "no damage: the crystal healed", "farthest_move_of_the_struck_atom_Å": 1.48, "most_kinetic_energy_of_another_atom_eV": 2.7, "fs": 60, "steps": 42, "drift_in_energy_as_percent_of_the_kick": 0.0}, {"kick_eV": 24.8, "outcome": "no damage: the crystal healed", "farthest_move_of_the_struck_atom_Å": 1.85, "most_kinetic_energy_of_another_atom_eV": 1.8, "fs": 84, "steps": 61, "drift_in_energy_as_percent_of_the_kick": -0.1}, {"kick_eV": 27.1, "outcome": "no damage: the crystal healed", "farthest_move_of_the_struck_atom_Å": 2.02, "most_kinetic_energy_of_another_atom_eV": 1.7, "fs": 89, "steps": 67, "drift_in_energy_as_percent_of_the_kick": -0.1}, {"kick_eV": 29.7, "outcome": "damage (empty sites: 1 N; atoms between sites or sharing one: 2 N)", "farthest_move_of_the_struck_atom_Å": 3.2, "most_kinetic_energy_of_another_atom_eV": 1.5, "stored_energy_eV": 15.45, "fs": 162, "steps": 85, "drift_in_energy_as_percent_of_the_kick": 0.1}], "course_of_the_weakest_damaging_kick_in_r²SCAN": {"kick_eV": 29.7, "columns": ["fs", "the struck atom's distance from its site, Å", "its kinetic energy, eV", "the cell's potential energy, eV"], "rows": [[2.78, 0.55, 24.7, 4.96], [3.92, 0.75, 21.2, 8.29], [5.13, 0.95, 17.64, 11.5], [7.83, 1.32, 11.44, 16.58], [12.08, 1.78, 5.85, 20.69], [17.92, 2.14, 1.74, 22.89], [25.77, 2.35, 0.36, 25.94], [39.66, 2.63, 0.68, 24.39], [57.88, 2.89, 0.41, 20.78], [88.25, 3.01, 0.42, 20.97], [129.63, 3.06, 0.08, 20.89]], "highest_potential_energy": {"eV": 25.94, "as_percent_of_the_kick": 87, "fs": 25.8, "the_struck_atom's_distance_from_its_site_Å": 2.35}, "most_kinetic_energy_of_another_atom": {"element": "N", "eV": 1.49, "fs": 83.6}, "closest_approaches_Å": {"B–B": 2.22, "B–N": 1.26, "N–N": 1.15}, "error_of_the_PAW_files_for_two_free_atoms_that_close_as_percent_of_the_kick": {"B–N": 0.0, "N–N": 0.5}}, "what_it_leaves_in_r²SCAN": {"kick_eV": 29.7, "the_struck_atom_ends": "sharing a site of N with an atom of N, 3.0 Å from its start", "empty_sites": [{"element": "N", "from_the_struck_atom's_site_Å": 0.0}], "atoms_out_of_place": 2, "those_atoms": [{"atom": "the struck N (number 1)", "moved_Å": 2.96, "nearest_site": "N", "from_that_site_Å": 0.65, "from_the_nearest_empty_site_or_its_periodic_image_Å": 2.96, "shares_that_site_with_number": 25, "neighbours_Å": [["N", 1.31], ["B", 1.39], ["B", 1.39]]}, {"atom": "another N (number 25)", "moved_Å": 0.66, "nearest_site": "N", "from_that_site_Å": 0.66, "from_the_nearest_empty_site_or_its_periodic_image_Å": 4.27, "shares_that_site_with_number": 1, "neighbours_Å": [["N", 1.31], ["B", 1.39], ["B", 1.39]]}], "atoms_that_took_a_like_atom's_site": 0, "stored_energy_eV": 15.45, "stored_as_percent_of_the_kick": 52}, "energies_by_method": {"about": "Single points in VASP, without spin, on the r²SCAN structures from the kick of 29.7 eV, each less the perfect cell's energy in the same method. They show how far the methods agree on the energies behind the threshold, and aren't thresholds themselves.", "potential_energy_of_its_highest_frame": {"r²SCAN": {"eV": 25.94}, "PBEsol": {"eV": 24.67, "percent_over_r²SCAN": -4.9}, "RPBE": {"eV": 25.24, "percent_over_r²SCAN": -2.7}, "HSE06": {"eV": 26.17, "percent_over_r²SCAN": 0.9}, "with_other_settings": {"r²SCAN on four k-points": {"eV": 25.9, "percent_over_r²SCAN": -0.1}, "r²SCAN at 900 eV, with the PAW files B_h_GW, N_h_GW": {"eV": 25.99, "percent_over_r²SCAN": 0.2}}, "the_methods_agree_on_its_sign": true}, "energy_stored_in_the_relaxed_damage": {"r²SCAN": {"eV": 15.45}, "PBEsol": {"eV": 14.84, "percent_over_r²SCAN": -3.9}, "RPBE": {"eV": 15.26, "percent_over_r²SCAN": -1.2}, "HSE06": {"eV": 15.38, "percent_over_r²SCAN": -0.4}, "with_other_settings": {"r²SCAN on four k-points": {"eV": 15.47, "percent_over_r²SCAN": 0.1}, "r²SCAN at 900 eV, with the PAW files B_h_GW, N_h_GW": {"eV": 15.5, "percent_over_r²SCAN": 0.3}}, "the_methods_agree_on_its_sign": true}, "spin": "In r²SCAN, a start from parallel moments on the atoms around the damage finds no lower state with spin."}, "projectiles_from_r²SCAN's_threshold_for_any_damage": {"about": "The least energy with which each could hand a free atom of this element 28.4 eV, in one head-on collision. These aren't a real ion's thresholds: it loses energy on its way in and pushes on several atoms at once, but in a compound can hand on more by way of another element's atom.", "ions_eV": {"H": 113.0, "He": 41.1, "B": 28.9, "F": 29.1, "Ar": 36.9, "As": 53.5, "Xe": 81.5}, "electron_keV": 157.0}, "structures": {"about": "Lengths are in Å, positions are Cartesian, and atoms are counted from 0.", "primitive_cell": {"symbols": ["B", "N"], "cell": [[0.0, 1.8044, 1.8044], [1.8044, 0.0, 1.8044], [1.8044, 1.8044, 0.0]], "positions": [[0.0, 0.0, 0.0], [0.9022, 0.9022, 0.9022]]}, "struck_atom_of_the_primitive_cell": 1, "supercell_in_primitive_vectors": [[5, -2, -3], [3, 3, -2], [4, -2, 2]], "struck_atom_of_the_supercell": {"number": 1, "starts_at": [0.902, 0.902, 0.902]}, "supercell_after_the_kick_of_29.7_eV": {"symbols": ["B", "N", "B", "N", "B", "N", "B", "N", "B", "N", "B", "N", "B", "N", "B", "N", "B", "N", "B", "N", "B", "N", "B", "N", "B", "N", "B", "N", "B", "N", "B", "N", "B", "N", "B", "N", "B", "N", "B", "N", "B", "N", "B", "N", "B", "N", "B", "N", "B", "N", "B", "N", "B", "N", "B", "N", "B", "N", "B", "N", "B", "N", "B", "N", "B", "N", "B", "N", "B", "N", "B", "N", "B", "N", "B", "N", "B", "N", "B", "N", "B", "N", "B", "N", "B", "N", "B", "N", "B", "N", "B", "N", "B", "N", "B", "N", "B", "N", "B", "N", "B", "N", "B", "N", "B", "N", "B", "N", "B", "N", "B", "N", "B", "N", "B", "N", "B", "N", "B", "N", "B", "N", "B", "N", "B", "N", "B", "N", "B", "N", "B", "N", "B", "N", "B", "N", "B", "N", "B", "N", "B", "N", "B", "N", "B", "N", "B", "N", "B", "N", "B", "N", "B", "N", "B", "N", "B", "N", "B", "N", "B", "N", "B", "N", "B", "N", "B", "N", "B", "N", "B", "N", "B", "N", "B", "N", "B", "N", "B", "N", "B", "N", "B", "N"], "cell": [[-9.0221, 3.6089, 5.4133], [1.8044, 1.8044, 10.8266], [0.0, 10.8266, 3.6089]], "positions": [[-0.05, -0.05, -0.05], [3.86, 0.91, 0.9], [-0.05, 1.85, 1.86], [0.88, 2.7, 2.7], [0.0, 5.43, 1.79], [0.9, 6.32, 2.7], [-1.81, 1.81, 3.62], [-0.88, 2.7, 4.5], [0.0, 3.62, 3.61], [0.91, 4.51, 4.51], [0.0, 1.79, 5.42], [0.9, 2.7, 6.31], [-3.61, 3.63, 3.63], [-2.6, 4.52, 4.44], [-1.76, 5.41, 3.58], [-0.88, 6.32, 4.5], [0.0, 7.21, 3.61], [0.88, 8.1, 4.51], [-1.76, 3.59, 5.4], [-0.88, 4.51, 6.32], [0.01, 5.42, 5.41], [0.91, 6.32, 6.32], [0.01, 3.6, 7.22], [0.9, 4.51, 8.12], [-5.63, 3.59, 5.39], [-3.85, 4.51, 6.32], [-3.39, 5.44, 5.39], [-2.59, 6.39, 6.31], [-1.76, 7.25, 5.42], [-0.88, 8.14, 6.32], [0.0, 9.02, 5.42], [0.88, 9.93, 6.32], [-3.39, 3.58, 7.25], [-2.59, 4.5, 8.2], [-1.75, 5.43, 7.24], [-0.87, 6.33, 8.13], [0.02, 7.23, 7.22], [0.91, 8.12, 8.12], [-1.75, 3.61, 9.07], [-0.86, 4.51, 9.96], [0.01, 5.42, 9.03], [0.9, 6.32, 9.93], [0.01, 3.61, 10.85], [0.92, 4.5, 11.74], [-7.22, 5.5, 5.33], [-6.45, 6.38, 6.32], [-5.41, 7.2, 5.42], [-4.51, 8.11, 6.31], [-3.61, 9.02, 5.41], [-2.71, 9.92, 6.32], [-1.81, 10.83, 5.41], [-0.89, 11.72, 6.31], [-7.22, 3.53, 7.3], [-6.44, 4.52, 8.18], [-5.63, 5.43, 7.24], [-4.53, 6.28, 8.08], [-3.6, 7.2, 7.2], [-2.71, 8.12, 8.12], [-1.81, 9.02, 7.22], [-0.91, 9.92, 8.12], [-0.01, 10.82, 7.23], [0.88, 11.72, 8.14], [-5.41, 3.62, 9.01], [-4.51, 4.51, 9.91], [-3.6, 5.39, 9.0], [-2.71, 6.32, 9.92], [-1.8, 7.22, 9.02], [-0.9, 8.12, 9.93], [0.0, 9.02, 9.03], [0.91, 9.91, 9.92], [-3.61, 3.61, 10.82], [-2.71, 4.51, 11.73], [-1.8, 5.41, 10.83], [-0.9, 6.32, 11.74], [0.0, 7.23, 10.83], [0.9, 8.13, 11.73], [-1.81, 3.61, 12.64], [-0.9, 4.51, 13.54], [0.0, 5.42, 12.64], [0.93, 6.32, 13.51], [-7.27, 7.26, 7.21], [-6.33, 8.12, 8.11], [-5.41, 9.02, 7.22], [-4.51, 9.93, 8.12], [-3.61, 10.83, 7.22], [-2.71, 11.73, 8.12], [-7.27, 5.41, 9.06], [-6.33, 6.31, 9.92], [-5.42, 7.2, 9.01], [-4.52, 8.11, 9.92], [-3.61, 9.02, 9.02], [-2.71, 9.92, 9.92], [-1.81, 10.82, 9.03], [-0.88, 11.7, 9.93], [-5.41, 5.41, 10.82], [-4.51, 6.31, 11.73], [-3.61, 7.21, 10.82], [-2.71, 8.12, 11.73], [-1.81, 9.02, 10.83], [-0.91, 9.92, 11.73], [0.01, 10.81, 10.82], [0.9, 11.72, 11.72], [-3.61, 5.41, 12.64], [-2.71, 6.32, 13.54], [-1.81, 7.22, 12.64], [-0.9, 8.12, 13.53], [-0.01, 9.02, 12.63], [0.9, 9.92, 13.53], [-7.22, 10.83, 7.21], [-6.33, 11.73, 8.12], [-5.42, 12.65, 7.23], [-4.54, 13.57, 8.16], [-7.22, 9.02, 9.02], [-6.32, 9.93, 9.92], [-5.42, 10.83, 9.02], [-4.51, 11.74, 9.92], [-3.6, 12.65, 9.05], [-2.59, 13.46, 9.94], [-7.22, 7.22, 10.82], [-6.32, 8.12, 11.73], [-5.41, 9.02, 10.82], [-4.51, 9.92, 11.73], [-3.61, 10.83, 10.83], [-2.7, 11.72, 11.74], [-1.76, 12.59, 10.83], [-0.87, 13.52, 11.75], [-7.23, 5.41, 12.61], [-6.35, 6.32, 13.5], [-5.42, 7.22, 12.62], [-4.51, 8.12, 13.54], [-3.61, 9.02, 12.63], [-2.7, 9.92, 13.54], [-1.81, 10.82, 12.63], [-0.9, 11.73, 13.54], [0.0, 12.62, 12.63], [0.92, 13.53, 13.55], [-5.47, 5.42, 14.39], [-4.65, 6.31, 15.28], [-3.61, 7.21, 14.45], [-2.69, 8.09, 15.37], [-1.8, 9.01, 14.45], [-0.89, 9.93, 15.34], [-0.01, 10.82, 14.43], [0.91, 11.74, 15.34], [-7.27, 12.59, 9.03], [-6.45, 13.48, 9.92], [-7.22, 10.82, 10.83], [-6.31, 11.73, 11.73], [-5.41, 12.65, 10.82], [-4.49, 13.57, 11.7], [-7.21, 9.02, 12.63], [-6.31, 9.93, 13.53], [-5.41, 10.83, 12.63], [-4.51, 11.73, 13.53], [-3.6, 12.64, 12.62], [-2.69, 13.53, 13.54], [-7.23, 7.22, 14.42], [-6.35, 8.13, 15.33], [-5.41, 9.04, 14.42], [-4.51, 9.92, 15.33], [-3.6, 10.83, 14.43], [-2.7, 11.73, 15.34], [-1.8, 12.63, 14.44], [-0.9, 13.53, 15.35], [-7.21, 12.62, 12.64], [-6.31, 13.53, 13.53], [-7.21, 10.83, 14.44], [-6.31, 11.73, 15.33], [-5.41, 12.63, 14.43], [-4.51, 13.53, 15.34], [-7.23, 9.04, 16.24], [-6.34, 9.95, 17.13], [-5.41, 10.83, 16.23], [-4.51, 11.73, 17.14], [-3.61, 12.63, 16.24], [-2.71, 13.54, 17.15], [-7.22, 14.43, 14.44], [-6.32, 15.33, 15.33], [-7.22, 12.63, 16.24], [-6.32, 13.53, 17.14], [-5.41, 14.44, 16.24], [-4.53, 15.34, 17.14], [-7.23, 14.42, 18.03], [-6.35, 15.34, 18.95]]}}, "run_times": ["r²SCAN relaxation of the crystal's own cell in VASP (2 atoms): 31 s on 16 vCPUs (AMD EPYC).", "r²SCAN relaxation in VASP (184 atoms): 177 s on 32 vCPUs (Intel Xeon).", "a leg of a r²SCAN trajectory in VASP, 6 runs (184 atoms): 960 to 1,773 s each on 32 vCPUs (AMD EPYC, Intel Xeon).", "r²SCAN relaxation after a trajectory, in VASP (184 atoms): 384 s on 32 vCPUs (AMD EPYC).", "single points in VASP (r²SCAN, PBEsol, RPBE), 3 runs (184 atoms): 75 to 109 s each on 32 vCPUs (AMD EPYC, Intel Xeon).", "single point in VASP (r²SCAN), 7 runs (184 atoms): 124 to 215 s each on 32 vCPUs (AMD EPYC, Intel Xeon).", "single points in VASP (r²SCAN, HSE06), 3 runs (184 atoms): 481 to 516 s each on 32 vCPUs (AMD EPYC).", "r²SCAN single point in VASP, with Bader's charges by critic2 (184 atoms): 85 s on 32 vCPUs (AMD EPYC)."]}